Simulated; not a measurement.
{"formula": "YSc2ZrN4", "space_group": "R3m", "property": "Bader charges", "method": {"name": "r²SCAN, with Bader's analysis of the density", "program": "our DFT code", "known_error": "In our tests on over 100 crystals, our DFT code's and VASP's mean charges of an element differed by 0.01 e in the median, and by about 0.3 e at most, in perchlorates, where our DFT code's match a calculation with all the electrons."}, "notes": ["A Bader charge is not an oxidation state: in a salt it's usually smaller, and in an alloy it also counts how the atoms share the space.", "Our own script averages the atoms' charges, and gives any maximum of the density on a bond between two like atoms of a non-metal or metalloid to those atoms.", "Electrons between the atoms, as in an electride, count as an atom's unless the density has a maximum there."], "structure": {"cell": {"a": 3.259, "c": 32.075}, "sites": [["Y", "3a", 0, 0, 0], ["Sc", "3a", 0, 0, 0.2489], ["Sc", "3a", 0, 0, 0.5029], ["Zr", "3a", 0, 0, 0.754], ["N", "3a", 0, 0, 0.1276], ["N", "3a", 0, 0, 0.3809], ["N", "3a", 0, 0, 0.6221], ["N", "3a", 0, 0, 0.8749]], "relaxed_in": "r²SCAN", "starting_structure": "a calculated one, made by putting other elements into a structure from the Materials Project or the Crystallography Open Database and relaxing it with the learned potential PET-OMat"}, "values": {"mean_charges_e": {"Y": 1.85, "Sc": 1.86, "Zr": 2.13, "N": -1.93}, "mean_basin_volumes_Å3": {"Y": 12.5, "Sc": 9.0, "Zr": 11.2, "N": 14.2}}, "ground_state": {"method": "r²SCAN", "program": "our DFT code", "energy_above_hull_meV_per_atom": 38, "magnetic_order": "none"}, "run_times": {"this_property": ["Our DFT code, r²SCAN single point with Bader charges (8 atoms, 1,024 k-points): 20 s on 4 vCPUs (AMD EPYC)."]}}